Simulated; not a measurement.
{"formula": "CuZnP2O7", "space_group": "P-1", "property": "relaxed structure and formation energy", "method": {"name": "r²SCAN", "program": "dft", "known_error": "On oxides and halides in our tests, it missed measured formation enthalpies by 0.07 eV per atom and volumes by 1% on average. Its competing phases and elements may have used any of our builds. Put on one zero, their energies agreed within 0.13 meV per atom in nine of ten, but about one magnetic run in fifty ended in another state."}, "notes": ["A learned potential took the relaxation's first steps, and DFT finished it. No distortion of lower symmetry was looked for, except any that an order of spins or orbitals brings, so the crystal may be unstable against one.", "The hull is built from a list of measured and predicted phases of these elements, in the same method. Most of those were relaxed by a learned potential and then loosely by DFT, which in a few left the potential's cell as it was.", "In our tests the cohesive energies of 22 transition metals missed by 0.4 eV per atom on average, and a compound carries its elements' errors in proportion.", "A label such as P1 counts that element's sites, in the structure's order.", "The formation energy is relative to fcc Cu, hcp Zn, black P (measured enthalpies usually start from red P or else from white P, which lies higher) and O₂ molecules.", "Its gap is called direct or indirect in the zone of the magnetic cell, which is twice as large as the crystal's primitive cell and folds its bands.", "r²SCAN can choose the wrong magnetic order, or give one to a crystal that really has none."], "caution": "Some of these results are doubtful; see the notes after them.", "structure": {"cell": {"a": 6.08, "b": 6.279, "c": 7.112, "alpha": 69.68, "beta": 75.96, "gamma": 80.83}, "sites": [["Cu", "2i", 0.1617, 0.0939, 0.2763], ["Zn", "2i", 0.4403, 0.285, 0.6986], ["P", "2i", 0.1002, 0.6388, 0.174], ["P", "2i", 0.3418, 0.7895, 0.7355], ["O", "2i", 0.1027, 0.3943, 0.3093], ["O", "2i", 0.1311, 0.248, 0.8659], ["O", "2i", 0.1528, 0.9486, 0.6451], ["O", "2i", 0.2352, 0.7849, 0.2344], ["O", "2i", 0.25, 0.6225, 0.9557], ["O", "2i", 0.4561, 0.6301, 0.6138], ["O", "2i", 0.4888, 0.0663, 0.2445]], "relaxed_in": "r²SCAN", "before_relaxation": {"source": "a calculated one from the Alexandria database", "space_group": "P-1", "cell": {"a": 6.156, "b": 6.363, "c": 7.366, "alpha": 71, "beta": 74.71, "gamma": 81.15}, "sites": [["Cu", "2i", 0.1704, 0.0957, 0.271], ["Zn", "2i", 0.4386, 0.2892, 0.6935], ["P", "2i", 0.1095, 0.639, 0.1689], ["P", "2i", 0.3367, 0.791, 0.7339], ["O", "2i", 0.1213, 0.3982, 0.2958], ["O", "2i", 0.1243, 0.2561, 0.8572], ["O", "2i", 0.1444, 0.9417, 0.6547], ["O", "2i", 0.2444, 0.7854, 0.2278], ["O", "2i", 0.2547, 0.6282, 0.9502], ["O", "2i", 0.4505, 0.6314, 0.6124], ["O", "2i", 0.4941, 0.0575, 0.2571]]}}, "values": {"formation_energy_eV_per_atom": -1.991, "energy_above_hull_meV_per_atom": 10, "cohesive_energy_eV_per_atom": 4.9, "band_gap_eV": 1.88, "gap_is_direct": true, "least_direct_gap_eV": 1.88, "density_g_per_cm3": 4.09, "volume_Å3_per_atom": 11.19, "magnetic_order": "antiferromagnetic", "kind_of_order_is_decided_in_this_method": true, "net_moment_μB_per_formula_unit": 0.0, "dimensions_of_bonding": 3, "is_polar": false, "nearest_neighbours_Å": {"P–O": 1.5, "Cu–O": 1.89, "Zn–O": 1.97}, "neighbours": {"Cu": "5 O (4 at 1.89 to 2.03 and 1 at 2.45 Å) [distorted CuO₅ square pyramid; 1 more O at 2.78 Å]", "Zn": "5 O at 1.97 to 2.09 Å [distorted ZnO₅ trigonal bipyramid]", "P1 and P2": "4 O at 1.50 to 1.63 Å", "O1": "1 P at 1.50 Å and 1 Cu at 1.95 Å (P–O–Cu 138°)", "O2": "1 P at 1.52 Å and 1 Zn at 1.97 Å (P–O–Zn 133°)", "O3": "1 P at 1.51 Å and 2 Cu at 1.89 and 2.45 Å", "O4 and O7": "1 P at 1.54 Å, 1 Cu at 1.93 to 2.03 Å and 1 Zn at 2.09 Å", "O5": "2 P at 1.58 and 1.63 Å (138° apart)", "O6": "1 P at 1.52 Å and 2 Zn at 2.05 and 2.06 Å"}, "shortest_distances_of_other_pairs_Å": {"Cu–Zn": 3.1, "Zn–Zn": 3.18, "Cu–Cu": 3.24}, "lowest_mixture_of_other_formulas": [{"formula": "Cu2P2O7", "space_group": "C2/c", "share_of_atoms": 0.5, "formation_energy_eV_per_atom": -1.811, "structure_is_from": "the Materials Project"}, {"formula": "Zn2P2O7", "space_group": "Pbcm", "share_of_atoms": 0.5, "formation_energy_eV_per_atom": -2.188, "structure_is_from": "the Materials Project"}], "energy_above_that_mixture_meV_per_atom": 9}, "notes_on_the_results": {"notes": ["Through its 5 O, Cu shares edges with 1 Cu and 1 Zn, and corners with 5 P. Through its 5 O, Zn shares edges with 1 Cu and 1 Zn, and corners with 5 P. Through its 4 O, P1 shares corners with 2 Cu, 2 Zn and 1 P (P–O–P 138°). Through its 4 O, P2 shares corners with 3 Cu, 3 Zn and 1 P (P–O–P 138°).", "The crystal lies 10 meV per atom above another structure of this formula, one from the Materials Project in space group P-1 too but with its atoms arranged differently. That structure has a formation energy of −2.001 eV per atom and 10.8 Å³ per atom, and is listed with 22 atoms in its primitive cell. On its own mesh of k-points, that structure's gap is 1.6 eV in r²SCAN (a full calculation may find another magnetic order, and a gap that differs by about 1 eV).", "The Zn₂P₂O₇ in the mixture lies 3 meV per atom below a measured form, which is in space group C2/c (COD 2310787).", "Without a U, the gap in r²SCAN of a compound with moments on an open d shell can be several times too narrow."]}, "run_times": {"relaxation_and_ground_state": ["The learned potential PET-MAD, first guess at the structure, which DFT may not use (22 atoms): 19 s on 4 vCPUs (AMD EPYC).", "r²SCAN single point, 26 runs (spin-polarised): from 7 s (22 atoms, 36 k-points, light settings) to 37 s (44 atoms, 84 k-points) on 16 vCPUs, summing to 5.4 min.", "r²SCAN single point (22 atoms, 36 k-points, light settings): 17 s on 4 vCPUs (AMD EPYC).", "r²SCAN relaxation (22 atoms, 48 k-points, spin-polarised, 7 steps): 20 s on 16 vCPUs (AMD EPYC).", "r²SCAN single point with band energies, 3 runs (44 atoms, 84 k-points, spin-polarised): from 44 s (bands at 15 k-points) to 1.9 min (bands at 108 k-points) on 16 vCPUs (AMD EPYC), summing to 3.9 min.", "Together these used 2.6 vCPU-hours."]}}